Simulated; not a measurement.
{"formula": "ZnSiP", "space_group": "Cm", "property": "lattice thermal conductivity", "of": {"temperature_K": 600}, "method": {"name": "the phonons' Boltzmann equation with three-phonon, four-phonon and isotope scattering but none by electrons, and wave-like tunnelling between branches, on forces from r²SCAN+rVV10", "program": "The DFT code, phono3py 4.13 and FourPhonon 1.3, with our own scripts for the force constants", "known_error": "In our test of r²SCAN near 300 K on 44 crystals that are bonded in three dimensions, it lay typically 13% above single crystals' measured values and 50% above polycrystals', and one in ten was off by a factor of 2. None of those was a metal or a magnet, or held hydrogen."}, "notes": ["The crystal is taken as perfectly ordered, and any mixing of its elements on one kind of site, as in a solid solution, would usually lower the conductivity, and greatly if their masses differ widely.", "The conductivity is a mean over directions, for the perfect lattice as it is at 0 K, whether or not that survives to this temperature.", "The force constants were fitted to the forces in 244 randomly displaced supercells, without the long-range forces of Born charges, which need a gap.", "The strongest bonds set the cubic forces' share, which says little of a loosely held atom.", "The carriers' medians are weighted by the heat that each mode carries, and that of the free path needn't be the product of the other two. These medians follow whichever modes still carry the heat, so more scattering can raise them.", "The carriers' speed along a direction is only its part that way, and the figures that name no direction are of the mean.", "Branches are counted from the lowest at each wavevector.", "The phonons' mesh has 2,142 wavevectors, and a listed mode's share of the heat is that of all its equivalent wavevectors together. The modes nearest Γ also stand for the longer waves that the mesh misses, so their shares, and those of the lowest frequencies, depend on the mesh. The four-phonon rates are sampled at random, so the lifetime and share of a mode that is scattered mostly that way can be far off.", "Tunnelling between branches is in the conductivity, and is left out of the shares of the heat and of the medians.", "An element's sites are numbered in the order in which the structure lists them.", "The heat capacity and the diffusivity too are the vibrations' alone.", "The supercells' electrons are smeared by 0.2 eV, which weakens any anomaly that comes from the Fermi surface.", "Wavevectors q are in the reciprocal axes of the conventional cell."], "caution": "Some of these results are doubtful; see the notes after them.", "values": {"conductivity_W_per_m_K": 5.0, "conductivity_by_axis_W_per_m_K": {"a": 6.0, "b": 7.8, "c": 1.4}, "principal_conductivities_W_per_m_K": [1.3, 6.0, 7.8], "isotopically_pure_conductivity_W_per_m_K": 5.1, "conductivity_in_100_nm_grains_W_per_m_K": 4.3, "conductivity_by_axis_within_one_100_nm_grain_W_per_m_K": {"a": 5.2, "b": 6.6, "c": 1.2}, "frequency_below_which_heat_is_carried_in_100_nm_grains_cm-1": {"50%": 131, "90%": 258}, "percent_of_heat_by_the_lowest_three_branches_in_100_nm_grains": 25, "lattice_thermal_diffusivity_mm2_per_s": 2.4, "isochoric_heat_capacity_MJ_per_m3_K": 2.11, "heat_carriers": {"median_free_path_nm": 11, "median_speed_km_per_s": 3.3, "median_lifetime_ps": 2.8, "percent_of_heat_capacity_that_carries_half_the_heat": 4.4}, "heat_carriers_along_the_best_direction": {"median_speed_km_per_s": 2.9, "median_lifetime_ps": 2.8, "percent_of_heat_capacity_that_carries_half_the_heat": 2.7}, "heat_carriers_along_the_worst_direction": {"median_speed_km_per_s": 1.7, "median_lifetime_ps": 2.7, "percent_of_heat_capacity_that_carries_half_the_heat": 0.89}, "frequency_below_which_heat_is_carried_cm-1": {"50%": 122, "90%": 217}, "percent_of_heat_by_frequency_cm-1": {"0 to 50": 19, "50 to 100": 19, "100 to 150": 23, "150 to 200": 24, "200 to 250": 6, "250 to 300": 3, "300 to 350": 2, "over 350": 3}, "percent_of_heat_by_branch": {"1": 8, "2": 14, "3": 10, "4": 5, "5": 6, "6": 12, "7 to 18": 46}, "modes_that_carry_the_most_heat": [{"branch": 2, "at": "q = (0, 1/17, 0)", "equivalent_wavevectors": 2, "frequency_cm-1": 19, "speed_km_per_s": 3.9, "lifetime_ps": 86, "percent_of_heat": 1.6}, {"branch": 2, "at": "q = (1/9, 0, 0)", "equivalent_wavevectors": 2, "frequency_cm-1": 20, "speed_km_per_s": 3.5, "lifetime_ps": 79, "percent_of_heat": 1.3}, {"branch": 2, "at": "q = (1/9, 1/17, 0)", "equivalent_wavevectors": 4, "frequency_cm-1": 26, "speed_km_per_s": 3.4, "lifetime_ps": 49, "percent_of_heat": 1.3}, {"branch": 3, "at": "q = (1/9, 0, 0)", "equivalent_wavevectors": 2, "frequency_cm-1": 37, "speed_km_per_s": 6.5, "lifetime_ps": 14, "percent_of_heat": 0.8}, {"branch": 3, "at": "q = (0, 1/17, 0)", "equivalent_wavevectors": 2, "frequency_cm-1": 34, "speed_km_per_s": 6.6, "lifetime_ps": 15, "percent_of_heat": 0.8}, {"branch": 2, "at": "q = (0, 2/17, 0)", "equivalent_wavevectors": 2, "frequency_cm-1": 37, "speed_km_per_s": 3.5, "lifetime_ps": 50, "percent_of_heat": 0.6}, {"branch": 2, "at": "q = (1/9, 2/17, 0)", "equivalent_wavevectors": 4, "frequency_cm-1": 39, "speed_km_per_s": 2.8, "lifetime_ps": 35, "percent_of_heat": 0.5}, {"branch": 2, "at": "q = (2/9, 1/17, 0)", "equivalent_wavevectors": 4, "frequency_cm-1": 42, "speed_km_per_s": 3.0, "lifetime_ps": 29, "percent_of_heat": 0.5}], "heat_capacity_weighted_anharmonic_linewidth_percent_of_frequency": 3.1, "that_linewidth_without_four_phonon_scattering_percent": 1.5, "cubic_forces_at_classical_thermal_displacements_percent_of_harmonic": 24, "four_phonon_percent_of_heat_carrying_phonons_scattering": 33, "tunnelling_percent_of_conductivity": 3}, "structure": {"cell": {"a": 6.799, "b": 3.974, "c": 8.455, "beta": 98.24}, "sites": [["Zn", "2a", 0, 0, 0], ["Zn", "2a", 0.4531, 0, 0.7326], ["Si", "2a", 0.0398, 0, 0.4138], ["Si", "2a", 0.6897, 0, 0.322], ["P", "2a", 0.1095, 0, 0.6837], ["P", "2a", 0.6739, 0, 0.0504]], "relaxed_in": "r²SCAN+rVV10", "starting_structure": "a calculated one from the Alexandria database"}, "ground_state": {"method": "r²SCAN+rVV10", "program": "dft", "energy_above_hull_meV_per_atom": 96, "magnetic_order": "none"}, "notes_on_the_results": {"notes": ["The direction of the lowest principal value lies 1° from the normal to a and b.", "In r²SCAN+rVV10 the crystal has no gap, or one of under 0.1 eV. Heat that electrons carry, which is most of a good metal's, is left out, and so is their scattering of phonons. In our test, InAs, InSb and black phosphorus, whose calculated gaps are under 0.1 eV, came within 13% of their measured conductivities. Cu, TiC and θ-TaN came within 15% of the lattice's part in published calculations that have that scattering, but W was 4 times as high. Al was about 2 to 3.5 times as high as published even without it. TiN, HfN, TaC and NbC, which were checked for their high values, were 4 to 9 times as high as published lattice parts.", "The conductivity would be 82% higher without four-phonon scattering, and 4% lower in the relaxation-time approximation. The rise without four-phonon scattering is more than those collisions' share suggests, partly since it rests on modes with little other scattering, which are sampled coarsely.", "Our own correction for the longest sound waves, which phono3py's mesh samples poorly, gives 4% of the conductivity.", "The grains' walls are taken to scatter every phonon. The conductivity in grains includes 0.17 W/(m K) of tunnelling, which was calculated again with the walls' scattering added to the modes' widths. The values by axis within one grain include tunnelling.", "Tunnelling isn't calculated again for the mean values without four-phonon scattering and with one isotope of each element, but is held at 0.17 W/(m K).", "By the fitted force constants, the lowest optical mode at Γ is 35 cm⁻¹, moving the atoms mostly along b, with 65% of its kinetic energy on Zn (36% on Zn1 and 28% on Zn2) and 34% on P (19% on P2 and 15% on P1); and the lowest mode of the waves that double the cell, at q = (0, 0, 1/2), is 19 cm⁻¹, moving the atoms mostly along b, with 64% of its kinetic energy on Zn (40% on Zn1 and 25% on Zn2) and 36% on P (22% on P2 and 14% on P1). Under 40 cm⁻¹ the fit can be off by tens of cm⁻¹, and can hide a weak instability. A mode can be low because its atoms are heavy, so these shares needn't show which atom is held most loosely. But a separate calculation by frozen waves gave 7 cm⁻¹ for the lowest mode of the waves that double the cell. So at least one of the two calculations is off there, and the conductivity may be too.", "In its harmonic spectrum, by frozen waves, a mode at Γ or on the zone's boundary is too soft, beside the calculation's noise, to be sure of its frequency or that it's real."]}, "run_times": {"this_property": ["Drawing of randomly displaced supercells: 1 s on 4 vCPUs (AMD EPYC).", "r²SCAN+rVV10 single point, 248 runs: from 6 s (18 atoms, 63 k-points) to 33 s (30 atoms, 72 k-points) on 16 vCPUs, summing to 58 min.", "phono3py and FourPhonon, phonon Boltzmann transport with three-phonon scattering and randomly sampled four-phonon processes, after a fit of force constants to given forces (6 atoms, 2,142 three-phonon q-points): 5.7 min on 16 vCPUs (AMD EPYC).", "Together these used 17 vCPU-hours."]}}